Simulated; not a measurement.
{"formula": "La5SnBi2", "space_group": "Pbam", "property": "relaxed structure and formation energy", "method": {"name": "r²SCAN+rVV10", "program": "our DFT code", "known_error": "On compounds with a large volume per atom in our tests, it missed measured formation enthalpies by 0.06 eV per atom and volumes by 1.7% on average. Its competing phases and elements may have used any of our builds. Put on one zero, their energies agreed within 0.13 meV per atom in nine of ten, but about one magnetic run in fifty ended in another state."}, "notes": ["A learned potential took the relaxation's first steps, and DFT finished it. No distortion of lower symmetry was looked for, except any that an order of spins or orbitals brings, so the crystal may be unstable against one.", "The values with spin–orbit coupling rest on a further run, with no atom moved and the spins started along c. All the others leave it out. In our tests on six compounds, our DFT code and VASP differed by 0.01 eV per atom on average in the coupling's effect on the formation energy.", "The hull is built from a list of measured and predicted phases of these elements, in the same method. Most of those were relaxed by a learned potential and then loosely by DFT, which in a few left the potential's cell as it was.", "Without spin–orbit coupling, which lowers free atoms of Tl, Pb, Bi and Po, the cohesive energy is too high.", "The states at the Fermi level are averaged over about 0.1 eV.", "A label such as La1 counts that element's sites, in the structure's order.", "The formation energy is relative to double hcp La, grey Sn and rhombohedral Bi.", "Our list of phases has no other structure of this formula, so none was compared."], "caution": "Some of these results are doubtful; see the notes after them.", "values": {"formation_energy_eV_per_atom": -0.92, "energy_above_hull_meV_per_atom": 45, "cohesive_energy_eV_per_atom": 4.63, "band_gap_eV": 0.0, "states_at_fermi_level_per_eV_per_atom": 0.94, "unenhanced_sommerfeld_coefficient_mJ_per_K2_per_mol_of_atoms": 2.21, "density_g_per_cm3": 7.42, "volume_Å3_per_atom": 34.42, "magnetic_order": "antiferromagnetic", "kind_of_order_is_decided_in_this_method": false, "net_moment_μB_per_formula_unit": 0.0, "formation_energy_with_spin_orbit_eV_per_atom": -0.907, "band_gap_with_spin_orbit_eV": 0.0, "states_at_fermi_level_with_spin_orbit_per_eV_per_atom": 0.93, "dimensions_of_bonding": 3, "is_polar": false, "nearest_neighbours_Å": {"La–Sn": 3.11, "La–Bi": 3.38}, "neighbours": {"La1": "4 Bi at 3.42 Å and 8 La (4 at 3.55, 2 at 3.98 and 2 at 4.17 Å)", "La2": "1 Sn at 3.11 Å, 4 Bi (2 at 3.38 and 2 at 3.45 Å) and 4 La (2 at 3.94, 1 at 3.98 and 1 at 4.17 Å)", "La3": "2 Sn at 3.17 Å (99° apart), 3 Bi (1 at 3.50, 1 at 3.59 and 1 at 3.64 Å) and 4 La (2 at 3.55 and 2 at 3.94 Å)", "Sn": "6 La (2 at 3.11 and 4 at 3.17 Å) [octahedron, angles 81 to 99°]", "Bi": "9 La at 3.38 to 3.64 Å"}, "lowest_mixture_of_other_formulas": [{"formula": "La2Bi", "space_group": "I4/mmm", "share_of_atoms": 0.536, "formation_energy_eV_per_atom": -0.93, "structure_is_from": "the Materials Project"}, {"formula": "La5Sn2Bi2", "space_group": "Cmce", "share_of_atoms": 0.321, "formation_energy_eV_per_atom": -1.078, "structure_is_from": "Alexandria"}, {"formula": "La5Sn3", "space_group": "I4/mcm", "share_of_atoms": 0.143, "formation_energy_eV_per_atom": -0.846, "structure_is_from": "the Materials Project"}], "energy_above_that_mixture_meV_per_atom": 45}, "structure": {"cell": {"a": 8.672, "b": 13.212, "c": 4.806}, "sites": [["La", "2a", 0, 0, 0], ["La", "4g", 0.1478, 0.2854, 0], ["La", "4h", 0.2162, 0.5664, 0.5], ["Sn", "2c", 0, 0.5, 0], ["Bi", "4h", 0.0841, 0.8242, 0.5]], "relaxed_in": "r²SCAN+rVV10", "before_relaxation": {"source": "a calculated one from the Alexandria database", "space_group": "Pbam", "cell": {"a": 8.641, "b": 13.255, "c": 4.852}, "sites": [["La", "2a", 0, 0, 0], ["La", "4g", 0.1463, 0.2838, 0], ["La", "4h", 0.2159, 0.5668, 0.5], ["Sn", "2c", 0, 0.5, 0], ["Bi", "4h", 0.0856, 0.8255, 0.5]]}}, "notes_on_the_results": {"notes": ["The magnetic order is undecided, since the lowest states are too close to rank with confidence. DFT often gives a metal weak moments that the real one lacks, so this one's may not be real.", "In its magnetic order, a distortion shifts atoms by up to 0.01 Å, which is averaged out in the structure that is given."]}, "run_times": {"relaxation_and_ground_state": ["The learned potential PET-MAD, first guess at the structure, which DFT may not use (16 atoms): 12 s on 4 vCPUs (AMD EPYC).", "Our DFT code, r²SCAN+rVV10 single point, 4 runs (16 atoms): from 18 s (60 k-points, light settings) to 49 s (24 k-points, spin-polarised) on 4 vCPUs (AMD EPYC), summing to 1.9 min.", "Our DFT code, r²SCAN+rVV10 single point, 35 runs: from 12 s (16 atoms, 72 k-points, light settings) to 3.8 min (32 atoms, 36 k-points, spin-polarised, light settings) on 16 vCPUs, summing to 44 min.", "Our DFT code, r²SCAN+rVV10 relaxation, 8 runs: from 24 s (16 atoms, 72 k-points, 4 steps) to 9.5 min (32 atoms, 84 k-points, spin-polarised, 5 steps) on 16 vCPUs, summing to 31 min.", "Our DFT code, r²SCAN+rVV10 single point with band energies (32 atoms, 84 k-points, bands at 64 k-points, spin-polarised): 7.7 min on 16 vCPUs (AMD EPYC).", "Our DFT code, r²SCAN+rVV10 single point with density of states (32 atoms, 24 k-points, 192-point k-mesh for the density of states, spin-polarised): 3.5 min on 16 vCPUs (AMD EPYC).", "Our DFT code, r²SCAN+rVV10+SOC single point with density of states (32 atoms, 24 k-points, 192-point k-mesh for the density of states): 14 min on 16 vCPUs (AMD EPYC).", "Together these used 27 vCPU-hours."]}}